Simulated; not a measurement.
{"formula": "Sr3CaN2Cl2", "space_group": "Cm", "property": "refractive index and optical absorption", "method": {"name": "r²SCAN by independent particles, moved to HSE06's gap, without excitons, local fields, phonons or spin–orbit coupling", "program": "dft", "known_error": "In our tests on 54 crystals with direct gaps over 1.2 eV, it missed the refractive index measured below the gap by 3% on average, while Abbe numbers were about a quarter too high, and absorption near the edge was often only half the measured."}, "notes": ["The onsets share the error of HSE06's gap. In our tests on 150 semiconductors to which it gave 1 to 4 eV, HSE06 missed the measured gap by 0.3 eV on average, and was up to about 1 eV too narrow in ionic ones.", "Coordinates of k are in the reciprocal axes of the conventional cell.", "The remaining notes are on the crystal's structure and ground state.", "The gap in r²SCAN is typically 20 to 30% too narrow, by our tests."], "structure": {"cell": {"a": 14.048, "b": 3.827, "c": 6.634, "beta": 98.98}, "sites": [["Sr", "2a", 0, 0, 0], ["Sr", "2a", 0.1959, 0, 0.7326], ["Sr", "2a", 0.5031, 0, 0.4993], ["Ca", "2a", 0.6852, 0, 0.2241], ["N", "2a", 0.1004, 0, 0.3594], ["N", "2a", 0.5983, 0, 0.8719], ["Cl", "2a", 0.3411, 0, 0.123], ["Cl", "2a", 0.846, 0, 0.6058]], "relaxed_in": "r²SCAN", "starting_structure": "a calculated one from the Materials Project"}, "values": {"refractive_index_at_long_wavelengths": 2.05, "electronic_permittivity": 4.19, "refractive_index_at_589_nm": 2.15, "birefringence_at_long_wavelengths": 0.007, "birefringence_at_589_nm": 0.004, "abbe_number": 13, "onset_of_direct_absorption_at_1_per_μm_eV": 3.07, "onset_above_band_gap_eV": 0.05, "onset_of_direct_absorption_at_10_per_μm_eV": 3.72, "direct_absorption_at_589_nm_per_μm": 0, "efficiency_of_an_ideal_solar_cell_0.5_μm_thick_by_direct_absorption_percent": 3.8}, "ground_state": {"method": "r²SCAN", "program": "dft", "energy_above_hull_meV_per_atom": 13, "magnetic_order": "none"}, "notes_on_the_results": {"notes": ["Every transition is moved up by 0.73 eV, which makes the least direct gap 3.03 eV, as in HSE06. That is also its band gap, to within 0.02 eV.", "The transition across r²SCAN's least direct gap, at the zone-boundary point k = (0.5, 0.5, −0.5), is weak: its Kane energy 2|p|²/m is 0.22 eV, as a mean over polarisations. No transition at that point up to 3.0 eV higher has a mean Kane energy of 1 eV.", "The polarisations' onsets lie close together: their spread, from where one reaches 1 per μm to where all do, is 0.07 eV.", "Up to 10 eV, the mean ε₂, smoothed by 0.1 eV, has peaks of 4.4 at 5.2 eV and 3.6 at 6.6 eV.", "Sunlight (AM1.5G) offers 1.8 mA/cm² above the band gap of 3.02 eV, of which a film 500 nm thick on a mirror, with no reflection at its front, absorbs 1.5. With only the radiative loss of a perfect absorber with that gap, a film's efficiency would be 3.8%."]}, "run_times": {"this_property": ["HSE06 single point with band energies (8 atoms, 64 k-points, bands at 3 k-points): 17 s on 16 vCPUs (Intel Xeon).", "r²SCAN single point with independent-particle optics (8 atoms, 120 k-points, 60-point k-mesh for the optics, 86 bands, k·p interpolation between the k-points): 43 s on 4 vCPUs (Intel Xeon).", "r²SCAN single point with independent-particle optics (8 atoms, 120 k-points, 1 k-point for the optics, 34 empty bands): 22 s on 4 vCPUs (Intel Xeon).", "Together these used 8.9 vCPU-minutes."]}}